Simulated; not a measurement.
{"material": "I4₁/amd TiO₂(112) on monolayer MoS₂", "what": "A dielectric film's permittivity, and the inverse capacitance of its ideal interface, calculated in r²SCAN+rVV10", "check_against_measurements": "The interface capacitance from this method failed its check against measurements, so it is only an ideal, abrupt interface's and shouldn't be taken for a real device's. On six measured capacitors it did worse than guessing, being about 60 m²/F too low for two of amorphous Al₂O₃, for which sapphire stood in, and from 7 too low to 9 too high for the others. The permittivities were far better than guessing, but also missed the bars that were set beforehand: the static one through a few crystals with soft modes, and the electronic one narrowly.", "cell": {"method": "Both lattices are from r²SCAN+rVV10 in VASP, and the channel is strained to fit the film. This is the pair's smallest fit, whose faces needn't be those that would grow. The learned potential PET-MAD, with D3's dispersion, relaxed 32 placings and chose the endings and how the two lie, on a thicker channel that was then cut to one layer. r²SCAN+rVV10 in our DFT code then relaxed the stack to 0.01 eV/Å, within any symmetry that it nearly had, and with the channel's furthest plane of atoms held where that potential left it. The DFT runs have no spin. It wasn't searched for unstable modes, and nothing tests whether the two would react.", "film": {"bulk_lattice_lengths_A": [3.785, 3.785, 9.516], "atoms": 180, "thickness_between_outer_atoms_A": 22.7, "plane_at_the_interface_before_relaxing": "6 O"}, "channel": {"bulk_lattice_lengths_A": [3.175, 3.175, 12.402], "atoms": 30, "thickness_between_outer_atoms_A": 3.1, "plane_at_the_interface_before_relaxing": "10 S", "strain_in_the_plane": "+1.2% and −0.7%"}, "shortest_distance_across": "3.09 Å, from the channel's S to the film's O"}, "warnings": ["The film meets the channel with a bare cut of its crystal, whose atoms lack neighbours. A real, passivated face may lie further off, and each Å of vacuum adds 11.3 m²/F."], "definitions": "The permittivity is along the film's normal. For a film of thickness t, 1/C per area is t/(ε ε₀) plus this one interface's inverse capacitance, and a capacitor's other interface adds its own. t counts from where the film would begin if all its atoms had the density of its middle, and each Å by which that plane is moved into the film adds 11.29/ε m²/F. A negative value only means that the film acts thinner than t. The added oxide thickness is the same quantity in Å of SiO₂. The channel's quantum capacitance is left out, and is a further term in series, which can be far larger. Here t counts from 2.55 Å above the channel's highest atom. Our DFT code's own output counts t from the input's dielectric_boundary, midway between the two sides, so it prints another value.", "with_relaxed_ions": {"method": "r²SCAN+rVV10, on 6×3 k-points with 0.026 eV of Fermi–Dirac smearing. A charged sheet over the film draws in 3×10¹² holes per cm², and the values come from a straight line through the potential's change in the film. The ions relax in its field, at 0 K, with the film free along its normal and in shear but clamped in its plane. Constant forces cancel those that the first relaxation left. Electrons were tried first, with frozen ions, and gave no value.", "program": "Our DFT code (PAW, 500 eV)", "known_error": "The permittivity was a median of 4% from measurements at room temperature, on 39 crystals, but four of the five measured above 30 came out 18 to 110% too high. The inverse capacitance failed its check, and in trials on about 40 stacks a thicker film, a tighter relaxation or an electrode's finer k-mesh moved it by up to 0.8 m²/F, but for one that then fell into another structure. Along one direction, this crystal's permittivity was 18% too high in a stack and 28% in the bulk.", "warnings": ["Some of these results are doubtful; see the notes after them."], "errors_from_the_lines_bend_and_any_leak_alone": {"permittivity": 1.0, "inverse_capacitance_m2_per_F": 0.08}, "static_permittivity": 46.4, "inverse_interface_capacitance_m2_per_F": 13.9, "added_oxide_thickness_A": 4.8, "notes_on_the_results": {"warnings": ["The gate stack's results may be inaccurate because the permittivity varies by 2.7% near the middle of the film. Use a thicker film of one material.", "So high a permittivity rests on a soft mode, and is very sensitive to the lattice and the temperature."]}}, "with_frozen_ions": {"method": "r²SCAN+rVV10, on 6×3 k-points with 0.026 eV of Fermi–Dirac smearing. A charged sheet over the film draws in 3×10¹² holes per cm², and the values come from a straight line through the potential's change in the film. The ions are frozen. Electrons were tried first, with frozen ions, and gave no value.", "program": "Our DFT code (PAW, 500 eV)", "known_error": "The permittivity was 5% too high on average, against 36 measured crystals. This inverse capacitance wasn't compared with measurements. A k-mesh twice as fine moved it by up to 0.3 m²/F on ten electrodes. VASP repeated it within 0.5 on five of the six stacks that had a value in both codes.", "errors_from_the_lines_bend_and_any_leak_alone": {"permittivity": 0.06, "inverse_capacitance_m2_per_F": 0.2}, "electronic_permittivity": 5.97, "inverse_interface_capacitance_m2_per_F": 14.3, "added_oxide_thickness_A": 4.9}, "bulk_crystal": {"method": "The dielectric response of the film's bulk crystal in r²SCAN+rVV10, along the film's normal, at 0 K and in a fixed cell", "program": "our DFT code", "known_error": "Against measurements, the electronic value was 5% too high on average (41 crystals). The static one was a median of 5% off (43), but up to 60% too high where a mode is soft, and over three times too high in rutile.", "pressure_at_this_lattice_GPa": -1.0, "static_permittivity": 50.9, "electronic_permittivity": 6.07}, "structure": {"about": "As relaxed above. The first 180 atoms are the film's.", "cell_in_the_plane_A": [[0.0, 5.459], [-16.06, 0.0]], "symbols": "O O Ti Ti O O O O Ti Ti O O O O Ti Ti O O O O Ti Ti O O O O Ti Ti O O O O Ti Ti O O O O Ti Ti O O O O Ti Ti O O O O Ti Ti O O O O Ti Ti O O O O Ti Ti O O O O Ti Ti O O O O Ti Ti O O O O Ti Ti O O O O Ti Ti O O O O Ti Ti O O O O Ti Ti O O O O Ti Ti O O O O Ti Ti O O O O Ti Ti O O O O Ti Ti O O O O Ti Ti O O O O Ti Ti O O O O Ti Ti O O O O Ti Ti O O O O Ti Ti O O O O Ti Ti O O O O Ti Ti O O O O Ti Ti O O O O Ti Ti O O S Mo S S Mo S S Mo S S Mo S S Mo S S Mo S S Mo S S Mo S S Mo S S Mo S", "positions_A": "-6.64 2.10 34.64; -5.49 4.83 34.64; -6.53 3.62 33.67; -5.60 0.89 33.67; -5.36 2.78 32.64; -6.77 0.05 32.64; -9.39 0.70 32.43; -8.09 3.43 32.43; -9.32 2.36 31.39; -8.16 5.09 31.39; -8.06 1.36 30.42; -9.42 4.09 30.42; -6.76 4.75 30.03; -5.37 2.02 30.03; -6.69 1.00 29.07; -5.44 3.73 29.07; -5.39 5.47 28.10; -6.74 2.74 28.10; -9.42 3.42 27.72; -8.07 0.69 27.72; -9.39 5.14 26.75; -8.09 2.41 26.75; -8.07 4.15 25.78; -9.41 1.42 25.78; -6.74 2.11 25.40; -5.39 4.83 25.40; -6.72 3.83 24.43; -5.41 1.10 24.43; -5.39 2.83 23.46; -6.74 0.10 23.46; -9.41 0.79 23.08; -8.07 3.52 23.08; -9.40 2.52 22.11; -8.09 5.25 22.11; -8.07 1.52 21.14; -9.42 4.25 21.14; -6.74 4.94 20.75; -5.39 2.21 20.75; -6.71 1.21 19.79; -5.42 3.94 19.79; -5.39 0.20 18.82; -6.74 2.93 18.82; -9.41 3.62 18.44; -8.07 0.89 18.44; -9.37 5.35 17.47; -8.11 2.62 17.47; -8.05 4.34 16.51; -9.44 1.61 16.51; -6.75 2.26 16.12; -5.38 4.99 16.12; -6.65 3.99 15.15; -5.48 1.26 15.15; -5.43 2.93 14.10; -6.71 0.19 14.10; -9.44 0.84 13.91; -8.04 3.57 13.90; -9.21 2.73 12.88; -8.28 5.46 12.88; -8.17 1.51 11.90; -9.33 4.25 11.91; -1.29 2.10 34.64; -0.13 4.83 34.64; -1.18 3.62 33.67; -0.25 0.89 33.67; -16.07 2.78 32.64; -1.42 0.05 32.64; -4.04 0.70 32.43; -2.74 3.43 32.43; -3.97 2.36 31.39; -2.81 5.09 31.39; -2.71 1.36 30.42; -4.07 4.09 30.42; -1.41 4.75 30.03; -16.08 2.02 30.03; -1.34 1.00 29.07; -0.08 3.73 29.07; -0.04 5.47 28.10; -1.38 2.74 28.10; -4.06 3.42 27.72; -2.71 0.69 27.72; -4.04 5.14 26.75; -2.74 2.41 26.75; -2.71 4.15 25.78; -4.06 1.42 25.78; -1.39 2.11 25.40; -0.04 4.83 25.40; -1.37 3.83 24.43; -0.06 1.10 24.43; -0.04 2.83 23.46; -1.38 0.10 23.46; -4.06 0.79 23.08; -2.72 3.52 23.08; -4.04 2.52 22.11; -2.73 5.25 22.11; -2.71 1.52 21.14; -4.06 4.25 21.14; -1.39 4.94 20.75; -0.04 2.21 20.75; -1.36 1.21 19.78; -0.06 3.94 19.79; -0.04 0.20 18.82; -1.39 2.93 18.81; -4.06 3.62 18.44; -2.71 0.89 18.44; -4.01 5.36 17.47; -2.76 2.63 17.47; -2.69 4.34 16.51; -4.08 1.61 16.51; -1.39 2.26 16.11; -16.09 4.99 16.12; -1.30 3.99 15.14; -0.13 1.26 15.15; -0.07 2.93 14.10; -1.35 0.20 14.10; -4.08 0.87 13.90; -2.69 3.60 13.90; -3.86 2.76 12.87; -2.92 0.03 12.87; -2.80 1.56 11.90; -3.98 4.29 11.90; -12.00 2.10 34.64; -10.84 4.83 34.64; -11.88 3.62 33.67; -10.95 0.89 33.67; -10.71 2.78 32.64; -12.12 0.05 32.64; -14.74 0.70 32.43; -13.45 3.43 32.43; -14.68 2.36 31.39; -13.51 5.09 31.39; -13.41 1.36 30.42; -14.78 4.09 30.42; -12.11 4.75 30.03; -10.72 2.02 30.03; -12.04 1.00 29.07; -10.79 3.73 29.07; -10.75 5.47 28.10; -12.09 2.74 28.10; -14.77 3.42 27.72; -13.42 0.69 27.72; -14.74 5.14 26.75; -13.45 2.41 26.75; -13.42 4.15 25.78; -14.77 1.42 25.78; -12.09 2.10 25.40; -10.74 4.83 25.40; -12.07 3.83 24.43; -10.76 1.10 24.43; -10.75 2.83 23.46; -12.09 0.10 23.46; -14.77 0.79 23.08; -13.42 3.52 23.08; -14.75 2.52 22.11; -13.44 5.25 22.11; -13.42 1.52 21.14; -14.77 4.25 21.14; -12.09 4.94 20.75; -10.74 2.21 20.75; -12.07 1.21 19.79; -10.77 3.94 19.79; -10.74 0.20 18.82; -12.09 2.93 18.82; -14.77 3.62 18.44; -13.42 0.89 18.44; -14.72 5.35 17.47; -13.47 2.62 17.47; -13.40 4.34 16.51; -14.79 1.61 16.51; -12.10 2.26 16.12; -10.74 4.98 16.12; -12.00 3.99 15.16; -10.84 1.26 15.16; -10.78 2.92 14.11; -12.06 0.19 14.11; -14.79 0.85 13.90; -13.40 3.58 13.91; -14.56 2.74 12.88; -13.62 0.01 12.88; -13.50 1.53 11.91; -14.67 4.26 11.90; -4.33 2.77 6.01; -5.94 3.68 7.56; -4.34 2.77 9.11; -7.55 2.78 6.00; -9.15 3.69 7.55; -7.54 2.79 9.10; -5.94 0.05 6.01; -7.55 0.96 7.55; -5.95 0.05 9.12; -10.76 2.78 6.00; -12.36 3.68 7.56; -10.75 2.78 9.12; -9.16 0.06 6.00; -10.76 0.96 7.56; -9.15 0.06 9.10; -13.96 2.78 6.00; -15.57 3.69 7.55; -13.97 2.78 9.10; -12.36 0.05 6.01; -13.97 0.96 7.56; -12.36 0.05 9.11; -1.12 2.78 6.01; -2.72 3.68 7.56; -1.11 2.78 9.12; -15.57 0.05 6.00; -1.12 0.95 7.56; -15.57 0.06 9.11; -2.73 0.04 6.01; -4.33 0.95 7.56; -2.72 0.04 9.11"}, "run_times": ["structure search with the learned potential PET-MAD and D3 (240 atoms): 493 s on 16 vCPUs (AMD EPYC).", "r²SCAN+rVV10 relaxation of the stack in our DFT code (210 atoms): 848 s on 32 vCPUs (AMD EPYC).", "r²SCAN+rVV10 gating of the stack in our DFT code, with no result: 1,287 s on 60 vCPUs (Intel Xeon).", "r²SCAN+rVV10 gating of the stack with frozen ions in our DFT code (210 atoms): 1,305 s on 60 vCPUs (Intel Xeon).", "r²SCAN+rVV10 gating of the stack with relaxed ions in our DFT code (210 atoms): 7,436 s on 60 vCPUs (Intel Xeon).", "r²SCAN+rVV10 dielectric response of the bulk crystal in our DFT code (6 atoms): 31 s on 16 vCPUs (AMD EPYC)."]}